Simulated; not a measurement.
{"formula": "TaWIr2", "space_group": "Pmmm", "property": "orbital make-up of the electronic states", "method": {"name": "r²SCAN, with Löwdin's projections of the states", "program": "our DFT code", "known_error": "In our tests on 61 crystals, our DFT code and VASP agreed within 0.05 eV on a centre and 1 point on a share nine times in ten, but another choice of orbitals often changes a share by 10 to 60% of itself, and typically moves a centre by 0.1 eV, or by 0.3 for an early metal's d and 0.7 for a metal's p."}, "notes": ["Our DFT code projects the states on free atoms' orbitals, made orthogonal by Löwdin's method, and our own script averages over energy, so counts and shares are approximate.", "A shell's centre is the mean energy of the middle 80% of its filled states, over all its element's atoms, and its marks are the means around their 10% and 90% points. Its count includes its share of the bonds, so a formally empty shell has one too.", "Energies are from the Fermi level, and states are counted down to −12 eV, or −17 for Ta 5d and W 5d. A shell may have gaps between its marks, so its centre is a mean and needn't be a level. Weight in a distant band can pull a mark far out, and the centre too.", "Densities of states are of both spins, and are converged to about 5%, except beside narrow peaks and in dips. Those at the Fermi level are averaged over about 0.1 eV, so beside a steep edge they take in its tail.", "The rest of the states lies in shells that aren't named, such as most elements' outer s, or in no orbital, as between the atoms. Most metals' empty p shells aren't projected on, so their neighbours' counts and shares take in part of that weight.", "These states are calculated without spin–orbit coupling, which would split Ir 5d, Ta 5d and W 5d."], "values": {"filled_shells": {"Ta 5d": {"electrons_per_atom": 4.0, "centre_eV": -2.93, "lower_mark_eV": -5.9, "upper_mark_eV": -0.5}, "W 5d": {"electrons_per_atom": 4.9, "centre_eV": -3.04, "lower_mark_eV": -6.0, "upper_mark_eV": -0.6}, "Ir 5d": {"electrons_per_atom": 7.9, "centre_eV": -3.46, "lower_mark_eV": -5.8, "upper_mark_eV": -1.1}}, "states_at_the_fermi_level_per_eV_per_atom": 0.6, "mean_states_per_eV_per_atom_in_ranges_from_the_fermi_level": {"−1.5 to 0 eV": 0.95, "−0.3 to 0 eV": 0.72, "0 to 0.3 eV": 0.52, "0 to 1.5 eV": 0.48}, "shares_at_the_fermi_level_percent": {"W 5d": 33, "Ir 5d": 29, "Ta 5d": 26, "the rest": 11}, "states_at_the_fermi_level_per_eV_per_atom_of_its_element": {"Ta 5d": 0.63, "W 5d": 0.8, "Ir 5d": 0.35}}, "structure": {"cell": {"a": 2.807, "b": 3.894, "c": 5.612}, "sites": [["Ta", "1a", 0, 0, 0], ["W", "1c", 0, 0, 0.5], ["Ir", "2t", 0.5, 0.5, 0.2557]], "relaxed_in": "r²SCAN", "starting_structure": "a calculated one from the Alexandria database"}, "ground_state": {"method": "r²SCAN", "program": "our DFT code", "energy_above_hull_meV_per_atom": 73, "magnetic_order": "none"}, "notes_on_the_results": {"notes": ["Within 1.5 eV of the Fermi level the density of states, per eV and atom and averaged over about 0.1 eV, is highest (1.15) at −1.10 eV. Within 1.5 eV of the Fermi level it is lowest (0.29) at +0.90 eV."]}, "run_times": {"this_property": ["Our DFT code, r²SCAN single point with density of states (4 atoms, 819 k-points, 4,692-point k-mesh for the density of states): 62 s on 4 vCPUs (Intel Xeon)."]}}